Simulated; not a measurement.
{"formula": "Fe2Ni5Zn", "space_group": "I4/mmm", "property": "magnetic ground state among collinear orders", "method": {"name": "r²SCAN", "program": "dft", "known_error": "On metals of V to Ni other than oxides and halides in our tests, it told rightly whether a magnet has a net moment or is an antiferromagnet in 82 of 96, made strong magnets' net moments 14% too large on average, and gave moments to 13 of 22 that have no magnetic order. Its competing phases and elements may have used any of our builds. Put on one zero, their energies agreed within 0.13 meV per atom in nine of ten, but about one magnetic run in fifty ended in another state."}, "notes": ["The moments are spins alone, and a site's is that within a sphere whose radius is about 0.4 of its atom's shortest bond.", "A label such as Ni1 counts that element's sites, in the structure's order.", "Moments that are too large can reverse the polarisation's sign, as they do in iron.", "r²SCAN puts the magnetic metals Cr, Fe and Co too low in energy beside many of their compounds, so one that has been made can seem unstable, most of all where that element is among its competing phases.", "In our tests r²SCAN made most magnetic metals' net moments too large, a few by over half. A weak moment can be several times too large, and even a large one may not be real."], "caution": "Some of these results are doubtful; see the notes after them.", "values": {"magnetic_order": "ferromagnetic", "kind_of_order_is_decided_in_this_method": true, "net_moment_μB_per_formula_unit": 8.29, "magnetisation_T": 1.09, "site_moments_μB": {"Fe": 2.96, "Ni1": 0.42, "Ni2": 0.63, "Zn": -0.04}, "spin_polarisation_at_fermi_level_percent": -43, "list_of_orders": [{"order": "parallel spins", "energy_meV_per_magnetic_atom": 0}, {"order": "spins opposed in none of the Fe–Fe pairs at 2.52 Å and half at 6.93 Å", "energy_meV_per_magnetic_atom": 6.1}, {"order": "spins opposed in none of the Fe–Fe pairs at 2.52 Å and all at 6.93 Å", "energy_meV_per_magnetic_atom": 14.9}, {"order": "spins opposed in 1/4 of the Fe–Fe pairs at 2.52 Å and all at 6.93 Å", "energy_meV_per_magnetic_atom": 85}, {"order": "spins opposed in all of the Fe–Fe pairs at 2.52 Å and none at 6.93 Å", "energy_meV_per_magnetic_atom": 117}]}, "structure": {"cell": {"a": 3.565, "c": 13.975}, "sites": [["Fe", "4e", 0, 0, 0.2522], ["Ni", "2a", 0, 0, 0], ["Ni", "8g", 0, 0.5, 0.1251], ["Zn", "2b", 0, 0, 0.5]], "relaxed_in": "r²SCAN", "starting_structure": "a calculated one from the Alexandria database"}, "ground_state": {"method": "r²SCAN", "program": "dft", "energy_above_hull_meV_per_atom": 55}, "notes_on_the_results": {"notes": ["By their coarse meshes of k-points, the list's energies can be several meV off.", "The polarisation is averaged over about 0.1 eV, and is negative since it favours the minority spin.", "This is the lowest state found from 13 collinear starts. The list's distances and energies, per magnetic atom, are from rougher runs with fewer k-points, on the structure relaxed from parallel spins. With the two compared states relaxed and with the full k-points, the best other state of short period (spins opposed in none of the pairs at 2.52 Å and all at 6.93 Å) lies 15.6 meV per magnetic atom higher. An order that turns over less often, as with two layers up and two down, or unevenly, as with one spin in four, lies closer to parallel spins, at +7.7 meV per magnetic atom with the full k-points, but isn't counted as the best other state. The list leaves out further states, from +106 up. The atoms that count as magnetic here are all of the Fe and 4/5 of the Ni."]}}